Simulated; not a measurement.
{"formula": "La2Bi2TeSe", "space_group": "P4mm", "property": "electric field gradients and quadrupole couplings", "method": {"name": "r²SCAN+rVV10", "program": "dft", "known_error": "These runs use's own PAW data, which differ from the ground state's."}, "notes": ["Spin–orbit coupling is left out, which can move the gradients at and beside Bi and Te. In our tests it moved some heavy elements' by next to nothing, and Bi's in Bi₂Se₃ by over half."], "caution": "Some of these results are doubtful; see the notes after them.", "structure": {"cell": {"a": 4.421, "c": 9.525}, "sites": [["La", "1a", 0, 0, 0], ["La", "1b", 0.5, 0.5, 0.4109], ["Bi", "2c", 0.5, 0, 0.706], ["Te", "1a", 0, 0, 0.3351], ["Se", "1b", 0.5, 0.5, 0.0753]], "relaxed_in": "r²SCAN+rVV10", "starting_structure": "a calculated one from the Open Quantum Materials Database"}, "values": {"sites": {"La1": {"Vzz_1e21_V_per_m2": -1.69, "asymmetry": 0.0, "isotope": "139La", "quadrupole_coupling_size_MHz": 8.42, "highest_NQR_line_MHz": 1.8}, "La2": {"Vzz_1e21_V_per_m2": 2.49, "asymmetry": 0.0, "isotope": "139La", "quadrupole_coupling_size_MHz": 12.4, "highest_NQR_line_MHz": 2.66}, "Bi": {"Vzz_1e21_V_per_m2": -96.1, "asymmetry": 0.01, "Vzz_axis": "along c", "isotope": "209Bi", "quadrupole_coupling_size_MHz": 980, "highest_NQR_line_MHz": 163}, "Te": {"Vzz_1e21_V_per_m2": -6.38, "asymmetry": 0.0}, "Se": {"Vzz_1e21_V_per_m2": -5.4, "asymmetry": 0.0}}}, "ground_state": {"method": "r²SCAN+rVV10", "program": "dft", "energy_above_hull_meV_per_atom": null, "magnetic_order": "none"}, "notes_on_the_results": {"notes": ["The gradients are for atoms at rest. Vzz is the tensor's principal value of largest size. A coupling is the size of eQVzz/h, for the isotope's tabulated quadrupole moment Q (Stone, IAEA, INDC(NDS)-0833, 2021, and for Bi arXiv:2503.19488). A site's number counts its element's sites in the structure's order.", "By Löwdin's projections in the DFT code, Bi's p orbital along the axis of Vzz holds 1.40 electrons, and the two across it 0.96 each on average. These counts move charge from anions to cations, so they compare only between sites with like neighbours, and to about 0.03 electron. In our tests such counts followed large changes of a gradient, but not always those of about 10%.", "At La1, La2, Te and Se, a coarser mesh of k-points may change the gradient by up to a quarter, or by 0.04 × 10²¹ V/m² where it is small.", "The remaining notes are on the crystal's structure and ground state.", "We don't give the energy above the hull, which is in doubt."]}, "run_times": {"this_property": ["r²SCAN+rVV10 single point with electric field gradients (6 atoms, 2,028 k-points): 37 s on 4 vCPUs (Intel Xeon).", "r²SCAN+rVV10 single point with electric field gradients on a coarser k-mesh as a check (6 atoms, 1,000 k-points): 38 s on 4 vCPUs (Intel Xeon).", "r²SCAN+rVV10 single point (6 atoms, 196 k-points): 12 s on 4 vCPUs (AMD EPYC).", "Together these used 5.8 vCPU-minutes."]}}